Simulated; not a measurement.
{"formula": "Ta6CoAl2", "space_group": "P-62m", "property": "plasma frequency and Fermi velocity", "method": {"name": "r²SCAN", "program": "The DFT code and BoltzTraP2 26.3.1", "known_error": "In our tests on 28 metals, its plasma frequencies missed the measured ones by 13% in the median and were mostly too high, most of all in the magnets Fe and FeSn, at 1.7 and 2.6 times the measured."}, "notes": ["BoltzTraP2 interpolated the bands from 132 irreducible k-points. The sums over the Fermi surface are at 300 K, without spin–orbit coupling. The plasma frequency is Drude's, unscreened. All electrons are taken to have one mean free path λ, which isn't calculated. Correlations that make electrons heavier are left out.", "The remaining notes are on the crystal's structure and ground state.", "r²SCAN puts the magnetic metals Cr, Fe and Co too low in energy beside many of their compounds, so one that has been made can seem unstable, most of all where that element is among its competing phases."], "values": {"plasma_frequency_eV": 3.84, "rms_fermi_velocity_1e5_m_per_s": 4.47, "resistivity_times_mean_free_path_1e-16_ohm_m2": 15.2, "lowest_plasma_frequency_eV": 1.98, "highest_plasma_frequency_eV": 6.04, "resistivity_times_mean_free_path_along_best_axis_1e-16_ohm_m2": 6.26, "resistivity_times_mean_free_path_along_worst_axis_1e-16_ohm_m2": 52.7}, "structure": {"cell": {"a": 7.222, "c": 3.311}, "sites": [["Ta", "3f", 0.4053, 0, 0], ["Ta", "3g", 0.7481, 0, 0.5], ["Co", "1a", 0, 0, 0], ["Al", "2d", "1/3", "2/3", 0.5]], "relaxed_in": "r²SCAN", "starting_structure": "a calculated one from the Alexandria database"}, "ground_state": {"method": "r²SCAN", "program": "dft", "energy_above_hull_meV_per_atom": 62, "magnetic_order": "none"}, "notes_on_the_results": {"notes": ["The plasma frequency is 1.98 eV in the ab plane and 6.04 along c, with a root mean square of 3.84. On their own k-mesh, these sums have 0.47 states per eV and atom at the Fermi level.", "The resistivity times λ is 52.7 × 10⁻¹⁶ Ω m² in the ab plane and 6.26 along c, with a harmonic mean of 15.2."]}, "run_times": {"this_property": ["r²SCAN single point with band energies, 2 runs (9 atoms, 432 k-points): 22 s (bands at 64 k-points) and 24 s (bands at 132 k-points) on 4 vCPUs (AMD EPYC).", "r²SCAN single point with band energies (9 atoms, 432 k-points, bands at 320 k-points): 16 s on 16 vCPUs (AMD EPYC).", "BoltzTraP2, band interpolation and Boltzmann transport, 2 runs (9 atoms, 11 bands): 4 s (64 irreducible k-points) and 4 s (132 irreducible k-points) on 4 vCPUs (Intel Xeon).", "Together these used 7.9 vCPU-minutes."]}}